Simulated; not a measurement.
{"title": "The residual resistivity of amorphous Ti60Al15O25", "composition, at.%": {"Ti": 60.0, "Al": 15.0, "O": 25.0}, "series": ["The residual resistivity of amorphous Ti–Al–O with Ti:Al about 4:1", "The residual resistivity of amorphous Ti–Al–O with about 25 at.% O"], "method": "The Kubo–Greenwood formula, summed by our own script on the levels and velocities of plane-wave PAW DFT in VASP 6.6.1, in r²SCAN, PBEsol and LDA, all on structures that PBEsol relaxed at 520 eV on 2×2×2 k-points. Each method has one self-consistent run on each cell, on 8 other inequivalent k-points, at 400 eV, with a Gaussian smearing of 0.1 eV and the PBE PAW datasets O, Al and Ti_pv. The runs have no spin, and no moments were tried. A periodic cell conducts perfectly by itself, so each one's conductivity, as a mean over directions, was summed with an added scattering rate η of 0.1 to 0.5 eV (a Lorentzian's half width), and fitted to 1/(ρ + aη) + cη. The result is the cells' mean ρ, and the extrapolation is our own. The atoms are at rest, so it leaves out phonons, as well as grain boundaries, surfaces, spin–orbit coupling and localisation beyond the cell.", "structures found by": "Three glasses of 140 atoms in a cube were quenched on the learned potential PET-MAD-XS, which has no spin, with every mass set to 40 u. Each random packing was held at 3200 K for 4 ps, cooled to 960 K at a fixed volume, in 20 ps, and then further at zero pressure. The learned potential PET-MAD relaxed its atoms, and PBEsol then relaxed those and its volume. That is a far faster quench than any real one, and a deposited film may be less dense, differently ordered, partly crystalline or of several phases.", "our tests": "We haven't tested the size of the glass's cell, or the speed of its quench.", "lab check": "This method missed its lab check on glasses. r²SCAN (or PBEsol, for one with moments) was off by a factor of 1.5 on average, where our limit for passing is 1.35, against the measured resistivities of 14 amorphous alloys of transition metals with Si, Al or N. It was too low for 12 of them, and sevenfold too low for the richest in Si. It also put two of Ti with Si in the wrong order, among three pairs that differ only in composition. All were of two elements, only one had N, and none had Cu, Ru, Rh, Ir, B, C, O or two transition metals.", "results": {"r²SCAN": {"the residual resistivity, in µΩ·cm": 240, "the same from each cell alone, µΩ·cm": [234, 239, 248], "the same from η of 0.2 to 0.6 eV, µΩ·cm": 238, "states at the Fermi level, per eV and atom": 0.69}, "PBEsol": {"the residual resistivity, in µΩ·cm": 223, "the same from each cell alone, µΩ·cm": [218, 224, 228], "the same from η of 0.2 to 0.6 eV, µΩ·cm": 221, "states at the Fermi level, per eV and atom": 0.77}, "LDA": {"the residual resistivity, in µΩ·cm": 220, "the same from each cell alone, µΩ·cm": [215, 221, 224], "the same from η of 0.2 to 0.6 eV, µΩ·cm": 217, "states at the Fermi level, per eV and atom": 0.79}}, "the methods' range, as % of their mean": 9, "each element's rough share of the states at the Fermi level within the atoms' spheres, in r²SCAN, %": {"Ti": 96, "Al": 1, "O": 2}, "the relaxed cells, in PBEsol": {"density, g/cm³": 4.43, "shortest and typical distance from an atom of the first element to the nearest of the second, Å": {"Al–Al": [2.47, 2.7], "Al–O": [1.93, 3.21], "Al–Ti": [2.51, 2.64], "O–O": [2.41, 2.59], "O–Ti": [1.9, 1.99], "Ti–Ti": [2.48, 2.7]}}, "the first cell": {"vectors, Å": [[12.444, 0.0, 0.0], [0.0, 12.444, 0.0], [0.0, 0.0, 12.444]], "atoms, Å": [["O", 1.13, 11.55, 6.27], ["O", 7.01, 1.05, 11.45], ["O", 11.22, 10.9, 4.8], ["O", 4.36, 1.9, 4.23], ["O", 11.07, 3.9, 11.89], ["O", 6.04, 10.91, 7.32], ["O", 11.14, 6.16, 0.62], ["O", 6.48, 1.44, 6.34], ["O", 0.04, 8.73, 6.36], ["O", 3.59, 10.11, 6.21], ["O", 1.78, 9.23, 10.56], ["O", 5.15, 4.34, 4.14], ["O", 9.71, 11.86, 1.18], ["O", 5.6, 12.01, 1.05], ["O", 12.12, 7.58, 10.57], ["O", 5.92, 8.7, 5.22], ["O", 7.65, 9.94, 10.98], ["O", 4.35, 8.48, 9.78], ["O", 4.3, 11.8, 4.12], ["O", 1.88, 0.93, 4.8], ["O", 3.48, 7.58, 12.1], ["O", 0.49, 6.93, 4.3], ["O", 1.49, 6.49, 0.85], ["O", 0.54, 10.41, 8.39], ["O", 2.24, 5.15, 6.32], ["O", 1.7, 5.69, 11.0], ["O", 2.94, 5.54, 3.75], ["O", 0.39, 11.31, 10.89], ["O", 8.5, 4.02, 2.26], ["O", 7.71, 5.69, 7.12], ["O", 8.65, 3.28, 7.18], ["O", 3.33, 9.22, 3.08], ["O", 6.98, 4.25, 9.44], ["O", 11.15, 1.91, 3.73], ["O", 3.98, 1.51, 1.53], ["Al", 7.24, 6.96, 2.75], ["Al", 8.45, 12.44, 4.07], ["Al", 12.16, 4.15, 2.34], ["Al", 9.1, 7.54, 4.77], ["Al", 12.06, 9.43, 1.49], ["Al", 11.7, 3.41, 5.63], ["Al", 0.47, 2.09, 9.24], ["Al", 4.27, 11.79, 10.2], ["Al", 8.1, 7.28, 0.32], ["Al", 11.33, 5.31, 7.41], ["Al", 9.61, 9.65, 8.23], ["Al", 9.78, 12.31, 7.75], ["Al", 4.37, 4.42, 0.35], ["Al", 9.61, 11.37, 10.25], ["Al", 0.83, 0.27, 1.51], ["Al", 4.0, 1.83, 10.75], ["Al", 3.93, 2.92, 8.15], ["Al", 10.14, 1.54, 10.23], ["Al", 6.58, 9.18, 1.3], ["Al", 8.78, 8.44, 10.52], ["Al", 2.57, 0.57, 8.51], ["Ti", 7.45, 0.65, 9.57], ["Ti", 10.83, 7.94, 12.22], ["Ti", 11.18, 5.91, 4.51], ["Ti", 7.63, 2.12, 2.43], ["Ti", 8.12, 7.3, 8.15], ["Ti", 6.66, 6.79, 5.64], ["Ti", 5.29, 7.01, 0.35], ["Ti", 5.3, 10.65, 5.39], ["Ti", 10.72, 0.68, 5.2], ["Ti", 8.84, 4.65, 8.71], ["Ti", 1.15, 6.95, 6.52], ["Ti", 6.47, 11.39, 11.75], ["Ti", 0.77, 6.15, 9.29], ["Ti", 7.1, 6.05, 10.52], ["Ti", 9.83, 3.34, 3.64], ["Ti", 7.18, 10.66, 9.05], ["Ti", 6.94, 2.6, 8.09], ["Ti", 5.3, 7.4, 8.4], ["Ti", 10.79, 7.85, 6.84], ["Ti", 4.85, 2.99, 2.67], ["Ti", 9.71, 5.77, 2.06], ["Ti", 2.87, 7.96, 1.48], ["Ti", 2.5, 8.27, 8.95], ["Ti", 11.32, 4.07, 9.88], ["Ti", 5.91, 0.65, 4.41], ["Ti", 3.63, 6.41, 10.5], ["Ti", 1.39, 7.61, 11.65], ["Ti", 3.04, 12.05, 5.81], ["Ti", 1.23, 4.93, 4.57], ["Ti", 9.74, 5.44, 11.63], ["Ti", 12.13, 12.08, 9.21], ["Ti", 2.22, 3.87, 10.41], ["Ti", 2.33, 2.45, 0.76], ["Ti", 7.51, 12.07, 6.49], ["Ti", 12.13, 2.18, 12.18], ["Ti", 4.65, 10.74, 2.42], ["Ti", 10.56, 6.89, 9.5], ["Ti", 4.49, 10.03, 8.26], ["Ti", 1.57, 0.51, 11.23], ["Ti", 9.59, 8.58, 2.44], ["Ti", 0.24, 5.12, 12.26], ["Ti", 7.38, 9.77, 3.9], ["Ti", 1.78, 9.67, 6.75], ["Ti", 8.74, 0.72, 12.36], ["Ti", 7.13, 9.22, 6.77], ["Ti", 9.0, 10.19, 0.26], ["Ti", 9.62, 3.21, 0.69], ["Ti", 11.79, 10.65, 6.8], ["Ti", 5.05, 8.3, 3.46], ["Ti", 7.64, 2.99, 10.96], ["Ti", 5.11, 4.19, 10.29], ["Ti", 7.17, 4.38, 3.88], ["Ti", 2.24, 5.05, 1.95], ["Ti", 0.67, 2.05, 3.72], ["Ti", 1.45, 10.37, 12.27], ["Ti", 10.55, 1.07, 2.09], ["Ti", 0.55, 11.77, 4.32], ["Ti", 9.47, 10.19, 5.51], ["Ti", 11.34, 11.81, 12.19], ["Ti", 7.45, 11.77, 1.82], ["Ti", 10.43, 2.49, 7.67], ["Ti", 4.02, 5.49, 5.45], ["Ti", 1.81, 10.31, 2.62], ["Ti", 9.0, 4.89, 5.89], ["Ti", 3.2, 5.56, 8.06], ["Ti", 5.22, 0.38, 7.59], ["Ti", 7.1, 4.66, 0.9], ["Ti", 5.93, 5.01, 7.71], ["Ti", 0.02, 6.89, 2.18], ["Ti", 5.3, 2.99, 5.66], ["Ti", 5.84, 1.56, 0.54], ["Ti", 3.75, 9.52, 11.48], ["Ti", 3.61, 12.23, 0.43], ["Ti", 1.17, 3.92, 7.47], ["Ti", 4.76, 5.81, 2.77], ["Ti", 2.4, 7.57, 3.99], ["Ti", 12.21, 9.49, 9.94], ["Ti", 0.64, 1.09, 6.49], ["Ti", 12.0, 8.87, 4.35], ["Ti", 3.06, 0.68, 3.15], ["Ti", 10.4, 10.98, 2.89], ["Ti", 6.13, 8.64, 10.72], ["Ti", 8.16, 2.27, 5.54], ["Ti", 4.12, 8.12, 6.2]]}, "run_times": ["melting and quenching, on the learned potential PET-MAD-XS, 3 runs (140 atoms): 1,039 to 1,056 s each on 4 vCPUs (AMD EPYC).", "relaxations with the learned potential PET-MAD, and not DFT, 3 runs (140 atoms): 26 to 43 s each on 4 vCPUs (AMD EPYC).", "PBEsol relaxation, in VASP, 4 runs (140 atoms): 2,959 to 4,078 s each on 32 vCPUs (AMD EPYC, Intel Xeon).", "r²SCAN single point with optical matrix elements, in VASP, 3 runs (140 atoms): 1,170 to 2,202 s each on 32 vCPUs (AMD EPYC, Intel Xeon).", "PBEsol single point with optical matrix elements, in VASP, 3 runs (140 atoms): 1,152 to 1,395 s each on 32 vCPUs (AMD EPYC, Intel Xeon).", "LDA single point with optical matrix elements, in VASP, 3 runs (140 atoms): 934 to 1,556 s each on 32 vCPUs (AMD EPYC, Intel Xeon)."]}